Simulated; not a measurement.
{"formula": "C12H25NO5", "space_group": "P1", "property": "spin–orbit splittings at the band edges", "method": {"name": "r²SCAN with spin–orbit coupling", "program": "dft", "known_error": "In our tests on 11 semiconductors with no atom heavier than tellurium, r²SCAN's split-off energies were typically 5% under the measured ones (in Carrier and Wei, arXiv:cond-mat/0403409), while its gaps are usually too narrow, and its spin splittings have had only one test against measurement (Sakano et al., arXiv:1205.3005)."}, "notes": ["The bands, and so the gap, were made self-consistent with spin–orbit coupling, with no atom moved.", "Coordinates of k are in the reciprocal axes of the conventional cell.", "The remaining notes are on the crystal's structure and ground state.", "In a crystal of molecules, the gap in r²SCAN+rVV10 was typically 35 to 45% narrower than by G₀W₀ in our tests."], "values": {"r²SCAN_gap_without_the_coupling_eV": 5.23, "r²SCAN_gap_with_the_coupling_eV": 5.23, "valence_top_at": "zone-boundary point k = (0.5, −0.5, 0.5)", "conduction_bottom_at": "zone-boundary point k = (0, 0, 0.5)", "valence_spin_splitting_meV": 0, "valence_spin_splitting_coefficient_α_eV_Å": "under 0.05", "conduction_spin_splitting_meV": 0, "conduction_spin_splitting_coefficient_α_eV_Å": "under 0.05"}, "structure": {"cell": {"a": 6.086, "b": 7.546, "c": 7.886, "alpha": 102.24, "beta": 90.25, "gamma": 106.8}, "sites": [["C", "1a", 0, 0, 0], ["C", "1a", -0.0004, 0.9337, 0.6673], ["C", "1a", 0.03, 0.8647, 0.8338], ["C", "1a", 0.0477, 0.2894, 0.7311], ["C", "1a", 0.1394, 0.1294, 0.6395], ["C", "1a", 0.2611, 0.8233, 0.8484], ["C", "1a", 0.3986, 0.183, 0.6773], ["C", "1a", 0.4515, 0.7963, 0.3253], ["C", "1a", 0.501, 0.6226, 0.3685], ["C", "1a", 0.6236, 0.5296, 0.2218], ["C", "1a", 0.6758, 0.3639, 0.2727], ["C", "1a", 0.8376, 0.6762, 0.8143], ["H", "1a", 0.0268, 0.8263, 0.5588], ["H", "1a", 0.0737, 0.3115, 0.8716], ["H", "1a", 0.1371, 0.421, 0.6931], ["H", "1a", 0.1438, 0.1302, 0.0323], ["H", "1a", 0.1709, 0.0099, 0.3777], ["H", "1a", 0.175, 0.2411, 0.413], ["H", "1a", 0.1665, 0.5345, 0.3752], ["H", "1a", 0.2594, 0.7456, 0.9509], ["H", "1a", 0.2914, 0.7363, 0.7261], ["H", "1a", 0.4059, 0.9522, 0.8825], ["H", "1a", 0.4411, 0.2144, 0.817], ["H", "1a", 0.4688, 0.0698, 0.6145], ["H", "1a", 0.483, 0.3105, 0.6301], ["H", "1a", 0.5149, 0.4841, 0.1006], ["H", "1a", 0.5728, 0.091, 0.2434], ["H", "1a", 0.617, 0.6711, 0.4865], ["H", "1a", 0.6684, 0.6999, 0.8205], ["H", "1a", 0.7857, 0.6335, 0.2079], ["H", "1a", 0.8184, 0.9289, 0.6524], ["H", "1a", 0.8413, 0.5796, 0.6904], ["H", "1a", 0.8586, 0.6065, 0.9187], ["H", "1a", 0.8398, 0.0365, 0.9901], ["H", "1a", 0.8644, 0.2572, 0.697], ["H", "1a", 0.9276, 0.0676, 0.4079], ["H", "1a", 0.991, 0.9293, 0.1081], ["O", "1a", 0.2456, 0.7907, 0.3068], ["O", "1a", 0.2967, 0.4906, 0.4], ["O", "1a", 0.5356, 0.1971, 0.1954], ["O", "1a", 0.6249, 0.9335, 0.3133], ["O", "1a", 0.8307, 0.3849, 0.3815], ["N", "1a", 0.1011, 0.1123, 0.4456]], "relaxed_in": "r²SCAN+rVV10", "starting_structure": "a measured one from the Crystallography Open Database"}, "ground_state": {"method": "r²SCAN+rVV10", "program": "dft", "energy_above_hull_meV_per_atom": 81, "magnetic_order": "none"}, "notes_on_the_results": {"notes": ["Without the coupling, neither edge is a threefold level that lies clear of the other bands, so no split-off energy is given.", "Spins at the valence edge: the band's two branches lie within 1 meV of each other. Near the zone-boundary point k = (0.5, −0.5, 0.5) they have no splitting that is linear in k, or one with a coefficient under 0.05 eV Å. The fit gives about 0.006, which is too small to be resolved here.", "Spins at the conduction edge: the band's two branches lie within 1 meV of each other. Near the zone-boundary point k = (0, 0, 0.5) they have no splitting that is linear in k, or one with a coefficient under 0.05 eV Å."]}, "run_times": {"this_property": ["r²SCAN single point, 2 runs (43 atoms): 9 s (36 k-points) and 14 s (112 k-points) on 16 vCPUs (AMD EPYC).", "r²SCAN single point with band energies, 3 runs (43 atoms, 36 k-points): from 9 s (bands at 15 k-points) to 28 s (bands at 117 k-points) on 16 vCPUs (AMD EPYC), summing to 47 s.", "r²SCAN+SOC single point with band energies (43 atoms, 36 k-points, with a search for the band edges over many further k-points): 43 s on 16 vCPUs (AMD EPYC).", "Together these used 30 vCPU-minutes."]}}